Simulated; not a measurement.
{"formula": "SrZn3Sn3", "space_group": "R-3m", "property": "plasma frequency and Fermi velocity", "method": {"name": "r²SCAN", "program": "The DFT code and BoltzTraP2 26.3.1", "known_error": "In our tests on 28 metals, its plasma frequencies missed the measured ones by 13% in the median and were mostly too high, most of all in the magnets Fe and FeSn, at 1.7 and 2.6 times the measured."}, "notes": ["BoltzTraP2 interpolated the bands from 6676 irreducible k-points. The sums over the Fermi surface are at 300 K, without spin–orbit coupling. The plasma frequency is Drude's, unscreened. All electrons are taken to have one mean free path λ, which isn't calculated. Correlations that make electrons heavier are left out.", "The remaining notes are on the crystal's structure and ground state.", "r²SCAN puts grey tin, the reference for Sn, about 0.1 eV per atom too far below white tin, the metal (against the real difference in Mehl et al., arXiv:2010.07168). So a metal's formation energy can be about 0.1 eV too high for each Sn atom, as our fit to measured intermetallics also finds, with a wide scatter. That changes its energy above the hull only where elemental Sn is a competing phase."], "structure": {"cell": {"a": 6.694, "c": 26.17}, "sites": [["Sr", "6c", 0, 0, 0.1991], ["Zn", "18h", 0.1288, 0.8712, 0.6863], ["Sn", "18h", 0.1587, 0.8413, 0.5791]], "relaxed_in": "r²SCAN", "starting_structure": "a calculated one from the Alexandria database"}, "values": {"plasma_frequency_eV": 4.19, "rms_fermi_velocity_1e5_m_per_s": 6.99, "resistivity_times_mean_free_path_1e-16_ohm_m2": 21.4, "lowest_plasma_frequency_eV": 2.18, "highest_plasma_frequency_eV": 4.9, "resistivity_times_mean_free_path_along_best_axis_1e-16_ohm_m2": 16.3, "resistivity_times_mean_free_path_along_worst_axis_1e-16_ohm_m2": 57.4}, "ground_state": {"method": "r²SCAN", "program": "dft", "energy_above_hull_meV_per_atom": 113, "magnetic_order": "none"}, "notes_on_the_results": {"notes": ["The plasma frequency is 4.90 eV in the ab plane and 2.18 along c, with a root mean square of 4.19. On their own k-mesh, these sums have 0.33 states per eV and atom at the Fermi level.", "The resistivity times λ is 16.3 × 10⁻¹⁶ Ω m² in the ab plane and 57.4 along c, with a harmonic mean of 21.4.", "The remaining notes are on the crystal's structure and ground state.", "The crystal's relaxation began in space group R-3 with 14 atoms in the primitive cell, and ended within 0.03 Å of the higher symmetry of space group R-3m."]}, "run_times": {"this_property": ["r²SCAN single point with band energies, 14 runs (14 atoms, 196 k-points): from 21 s (bands at 43 k-points) to 4.0 min (bands at 2,226 k-points) on 16 vCPUs (Intel Xeon), summing to 23 min.", "BoltzTraP2, band interpolation and Boltzmann transport, 5 runs (14 atoms, 5 bands): from 3 s (43 irreducible k-points) to 33 s (2,622 irreducible k-points) on 4 vCPUs (Intel Xeon), summing to 54 s.", "BoltzTraP2, band interpolation and Boltzmann transport (14 atoms, 5 bands, 6,676 irreducible k-points): 2.5 min on 32 vCPUs (AMD EPYC).", "Together these used 7.5 vCPU-hours."]}}